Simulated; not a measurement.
{"molecule": "Ru(O2CH)", "what": "The cross section and rate for the ionisation of (formato)ruthenium by electrons, with its polarisability, in the gas", "formula": "CHO2Ru", "ligands": {"O2CH": "formato"}, "about": "Each species is calculated as one molecule in vacuum, in its lowest form found. Molecules are chosen to fill series, and some have never been made.", "series": ["The ions of M(O2CH), in the gas", "The ions of RuX, in the gas", "The ions of Ru(O2CH)ₙ, in the gas"], "method": {"structure": "The lowest form found of the neutral, a quartet, from starts that the learned potential OrbMol-v2 proposed. It was relaxed in ωB97X-D3(BJ), in PySCF.", "cross_section": "The binary-encounter-Bethe (BEB) model of Kim and Rudd (Phys. Rev. A 50, 3954), a formula with no fitted constant, on the binding and kinetic energies of Hartree–Fock orbitals from PySCF 2.15.1. Those are in def2-TZVP. The level with the largest share (100%) of the orbital that ωB97X-D3(BJ)'s ion lacks is moved to ωB97M-V's vertical ionisation energy, as is any that lies above that, and the others keep Hartree–Fock's energies, which are often too deep. The rates depend strongly on those levels, so they're rougher than the peak. It's the total over all the ions that a collision gives, but leaves out excitation followed by autoionisation. Orbitals of like energies are listed together. Atoms beyond Ne have that basis uncontracted, and SBKJC core potentials, after Huo and Kim (Chem. Phys. Lett. 319, 576). Ionisation from those cores is left out.", "on_G₀W₀'s_levels": "The same sum, on ωB97X-D3(BJ)'s orbitals in that basis, with their binding energies from PySCF's G₀W₀ (density-fitted, by analytic continuation), and with no level moved. Each estimates a band of the photoelectron spectrum, without spin–orbit coupling, though beyond about 20 eV a real band often breaks up into satellites. Levels that DFT puts deeper than 40 eV only keep DFT's energies, and are marked so. A level's make-up is Löwdin's, in the free atoms' orbitals. Each spin has levels of its own, which only roughly stand for the ion's multiplets.", "dipole_and_polarisability": "ωB97M-V without its VV10 term, in PySCF, with all electrons in x2c-TZVPPall and diffuse functions. The polarisability is the electronic part alone, from the dipole in small static fields."}, "checks_against_measurements": ["On 1 measured peak cross section of a transition metal's compound, BEB on Hartree–Fock's levels is off by 0.30 Å² (2.0%), but that is too few to judge. BEB on G₀W₀'s levels is off by 9.7%.", "The rates, and the cross sections away from the peak, aren't checked.", "On 23 measured first photoelectron bands of transition metals' compounds (mostly closed shells), G₀W₀ is off by a mean of 0.25 eV (2.6%) and at most 0.7 eV, which passes the limit of 5% that was set beforehand. Their deeper levels aren't checked.", "On 16 measured polarisabilities (of hydrides, halides, three metallocenes and OsO4), ωB97M-V is off by a mean of 0.31 Å³ (3.6%), which passes the limit of 6% that was set beforehand, as do its trends. It had no case like this one, so this counts as unchecked."], "vertical_ionisation_energy_eV": {"ωB97M-V": 8.3, "PBE0-D3(BJ)": 8.16, "r²SCAN-D4": 8.08, "B2GP-PLYP-D3(BJ)": 8.22, "CCSD(T)": 8.13}, "Hartree–Fock_orbitals_[binding_eV,kinetic_eV,electrons]": [[9.3, 66.3, 2, "moved to the ionisation energy"], [10.0, 73.5, 1], [11.1, 66.5, 4], [11.3, 60.1, 1], [11.9, 65.0, 1], [12.1, 54.8, 1], [12.6, 64.5, 1], [13.0, 59.3, 1], [13.4, 66.6, 1], [15.7, 45.8, 2], [16.8, 61.6, 1], [17.2, 60.3, 1], [18.1, 55.5, 2], [21.5, 48.5, 2], [34.9, 77.1, 2], [38.0, 68.3, 2], [55.5, 60.1, 3], [61.7, 59.5, 3], [83.4, 37.1, 1], [88.3, 36.7, 1], [308.5, 436.1, 2], [558.2, 794.4, 4]], "BEB_cross_section_Å²": {"10 eV": 0.213, "12 eV": 0.675, "15 eV": 1.91, "20 eV": 4.0, "30 eV": 7.06, "50 eV": 9.72, "70 eV": 10.5, "100 eV": 10.6, "200 eV": 8.93, "500 eV": 5.53, "1000 eV": 3.42}, "its_peak": {"eV": 86, "Å²": 10.7}, "BEB_rate_coefficient_for_Maxwellian_electrons_m³_per_s": {"kT = 2 eV": {"value": 3.8e-16, "with_the_methods'_highest_and_lowest_ionisation_energies": [3.8e-16, 4.2e-16]}, "kT = 3 eV": {"value": 2.6e-15, "with_the_methods'_highest_and_lowest_ionisation_energies": [2.6e-15, 2.8e-15]}, "kT = 5 eV": {"value": 1.5e-14, "with_the_methods'_highest_and_lowest_ionisation_energies": [1.5e-14, 1.6e-14]}, "kT = 10 eV": {"value": 7.4e-14, "with_the_methods'_highest_and_lowest_ionisation_energies": [7.4e-14, 7.5e-14]}}, "on_G₀W₀'s_levels": {"G₀W₀_levels_[binding_eV,kinetic_eV,electrons,make-up]": [[8.0, 65.3, 2, "98% Ru 4d"], [8.5, 73.3, 1, "58% Ru 4d, 38% O 2p"], [9.5, 66.1, 3, "88% Ru 4d"], [9.9, 70.1, 1, "67% Ru 4d, 33% O 2p"], [10.6, 64.5, 2, "95% O 2p"], [11.1, 55.8, 1, "71% O 2p"], [11.1, 62.2, 1, "66% O 2p, 33% Ru 4d"], [11.6, 62.4, 2, "58% O 2p, 29% Ru 4d"], [14.6, 45.8, 2, "59% O 2p, 36% C 2p"], [15.4, 62.5, 2, "72% O 2p"], [16.2, 58.9, 2, "57% O 2p"], [19.4, 47.2, 2, "25% C 2p, 22% O 2p"], [29.6, 78.6, 2, "68% O 2s, 28% C 2p"], [32.5, 68.8, 2, "55% O 2s, 25% C 2s"], [50.7, 60.3, 3, "100% Ru 4p", "DFT's"], [53.3, 60.1, 3, "100% Ru 4p", "DFT's"], [74.3, 37.4, 1, "99% Ru 4s", "DFT's"], [76.6, 37.3, 1, "99% Ru 4s", "DFT's"], [282.3, 435.5, 2, "99% C 1s", "DFT's"], [522.2, 793.8, 4, "100% O 1s", "DFT's"]], "BEB_cross_section_Å²": {"10 eV": 0.418, "12 eV": 1.34, "15 eV": 2.96, "20 eV": 5.52, "30 eV": 8.93, "50 eV": 11.8, "70 eV": 12.6, "100 eV": 12.5, "200 eV": 10.4, "500 eV": 6.33, "1000 eV": 3.9}, "its_peak": {"eV": 81, "Å²": 12.6}, "BEB_rate_coefficient_for_Maxwellian_electrons_m³_per_s": {"kT = 2 eV": 6.6e-16, "kT = 3 eV": 4.2e-15, "kT = 5 eV": 2.2e-14, "kT = 10 eV": 9.7e-14}, "agreement": "Its first level, at 8.03 eV, is 2% below ωB97M-V's vertical ionisation energy without its spin–orbit shift. Its peak is 19% above that on Hartree–Fock's levels, and its rate at kT = 3 eV is 58% above theirs."}, "in_ωB97M-V": {"dipole_moment_D": 3.07, "mean_polarisability_Å³": 7.44}, "atoms_in_ωB97X-D3(BJ)_Å": "Ru 0.000 0.000 0.000; O 0.018 1.967 -1.048; C -0.493 1.420 -2.062; O -0.770 0.193 -2.092; H -0.704 2.037 -2.949", "run_times": ["ωB97X-D3(BJ) relaxations of a neutral species, with its vibrations, and its single points in four functionals and with spin–orbit coupling, and its ions at that structure, its Hartree–Fock orbitals and its dipole in small fields, in PySCF (5 atoms): 1,393 s on 4 vCPUs (AMD EPYC).", "ωB97X-D3(BJ) single points of a neutral and its cation, with the neutral's Hartree–Fock orbitals and G0W0 levels, in PySCF (5 atoms): 54 s on 4 vCPUs (Intel Xeon)."]}